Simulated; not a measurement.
{"formula": "Ti3N2", "space_group": "R-3m", "property": "surface energy and work function", "of": {"face": "(0 1 -1 5)", "termination": "Ti, with N at 0.14 Å beneath it as cut"}, "method": {"name": "r²SCAN on a slab", "program": "dft", "known_error": "In our r²SCAN tests, work functions were 0.2 eV too low on average and up to 0.7 (37 faces of 16 crystals), and five elements' mean surface energies within 21% of measurement; compounds' are untested."}, "notes": ["The surface stress is rough: in our test on one face of a metal, it went from 0.8 to 1.9 N/m with the mesh and the thickness.", "The cut breaks 43.8 Ti–Ti (2.94 to 3.00 Å) and 15.9 Ti–N (2.08 to 2.13 Å) bonds per nm², for the two new faces together.", "The slab is bare and stoichiometric. A learned potential (PET-OMat) chose its cut and starting positions, from which r²SCAN relaxed it. A reconstruction may have been missed, and no other thickness was tried."], "structure": {"cell": {"a": 2.997, "c": 21.503}, "sites": [["Ti", "3a", 0, 0, 0], ["Ti", "6c", 0, 0, 0.2221], ["N", "6c", 0, 0, 0.391]], "relaxed_in": "r²SCAN", "starting_structure": "a guess, made by putting other elements into another crystal's structure, and relaxing or resizing it with learned potentials", "slab": {"atoms": 30, "thickness_A": 13.3, "surface_cell": {"a": 3.0, "b": 8.5, "gamma": 79.9}}}, "values": {"surface_energy_J_per_m2": 1.78, "work_function_eV": 3.58, "tensile_surface_stress_averaged_over_directions_N_per_m": 2.3, "outer_atoms_move_out_from_slab_middle_A": {"Ti": -0.12}}, "ground_state": {"method": "r²SCAN", "program": "dft", "energy_above_hull_meV_per_atom": 10, "magnetic_order": "none"}, "run_times": {"this_property": ["The learned potential PET-OMat, first guess at the structure, which DFT may not use (5 atoms): 11 s on 4 vCPUs (AMD EPYC).", "The learned potential PET-OMat, screening and relaxations of candidate slabs, 3 runs (at most 112 atoms): from 25 s (1 face) to 2.4 min (14 faces) on 16 vCPUs (AMD EPYC), summing to 3.6 min.", "r²SCAN relaxation in a fixed cell, 3 runs (cell with vacuum): from 7 s (10 atoms, 169 k-points, 4 steps) to 61 s (30 atoms, 65 k-points, 6 steps) on 16 vCPUs (AMD EPYC), summing to 2.0 min.", "r²SCAN single point, 2 runs (30 atoms, cell with vacuum): 38 s (152 k-points) and 51 s (133 k-points) on 16 vCPUs (AMD EPYC).", "r²SCAN single point, 4 runs: from 14 s (10 atoms, 361 k-points, cell with vacuum) to 63 s (5 atoms, 3,990 k-points) on 4 vCPUs (AMD EPYC), summing to 2.9 min.", "Together these used 2.1 vCPU-hours.", "These runs were for 3 cuts of its faces together."]}}